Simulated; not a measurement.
{"formula": "MgW2O6", "space_group": "Pmn2_1", "property": "surface energy and band edges", "of": {"face": "(1 0 0)", "termination": "half a plane of MgO2, with 2 O at 1.40 Å beneath it as cut"}, "method": {"name": "r²SCAN+U (U = 3 eV on W) on a slab", "program": "dft"}, "notes": ["Those differ slightly, which adds to the error of any difference between the runs, and can by itself fail a check.", "The cut leaves half of one plane on each side, and a face that ends in a whole plane can have very different values.", "In the slab, the orbitals that have a U started from the crystal's own filling. The free atoms were slightly shaken. The outer ions' other fillings weren't searched, and one may lie lower.", "The slab is bare and stoichiometric. A learned potential (PET-OMat) chose its cut and starting positions, from which r²SCAN+U relaxed it.", "The values leave out spin–orbit coupling.", "The remaining notes are on the crystal's structure and ground state.", "The gap in r²SCAN+U may be too narrow, but a U on Mo or W can also open a gap in a crystal that is really a metal.", "The magnetic orders were compared without spin–orbit coupling, which is strong on W, and can change which is lowest.", "r²SCAN+U can choose the wrong magnetic order, or give one to a crystal that really has none.", "A U can give moments to a compound with one d electron that really has none, as it does the metal SrVO₃, and VO₂, whose ions really pair."], "caution": "Some of these results are doubtful; see the notes after them.", "structure": {"cell": {"a": 7.517, "b": 5.439, "c": 5.093}, "sites": [["Mg", "2a", 0, 0.1779, 0], ["W", "4b", 0.2463, 0.7412, 0.0185], ["O", "2a", 0, 0.2707, 0.387], ["O", "2a", 0, 0.7946, 0.1304], ["O", "4b", 0.1824, 0.4463, 0.8584], ["O", "4b", 0.1914, 0.9839, 0.7499]], "relaxed_in": "r²SCAN+U (U = 3 eV on W)", "starting_structure": "a calculated one from the Alexandria database", "slab": {"atoms": 72, "thickness_A": 15.0, "surface_cell": {"a": 5.09, "b": 10.88, "gamma": 90.0}}}, "values": {"surface_energy_J_per_m2": null, "ionisation_energy_eV": null, "electron_affinity_eV": null}, "ground_state": {"method": "r²SCAN+U", "program": "dft", "energy_above_hull_meV_per_atom": 133, "magnetic_order": "antiferromagnetic"}, "notes_on_the_results": {"notes": ["The slab, or the cell that it's set against, may not have kept the crystal's state of spins and orbitals. More than 3.5 Å below the face, neighbouring atoms move 0.5 Å against each other as the slab relaxes, so it may no longer be a piece of this crystal. So its figures are unreliable, and none is given as a value.", "The cut breaks 7.2 Mg–O (2.13 to 2.19 Å) and 7.2 W–O (1.96 to 2.02 Å) bonds per nm², besides 3.6 Mg–O (2.79 Å) contacts, for the two new faces together.", "The remaining notes are on the crystal's structure and ground state.", "Against the structure on which the magnetic orders were first compared, the lowest one's relaxation strains the crystal by up to 1.4% and shifts atoms by up to 0.07 Å."], "on_the_method": {"known_error": "None applies, since it gives no value."}}, "run_times": {"this_property": ["The learned potential PET-OMat, first guess at the structure, which DFT may not use (18 atoms): 12 s on 4 vCPUs (AMD EPYC).", "The learned potential PET-OMat, screening and relaxations of candidate slabs, 4 runs: from 3.6 min (at most 96 atoms, 1 face) to 8.5 min (at most 96 atoms, 13 faces) on 16 vCPUs (AMD EPYC), summing to 20 min.", "r²SCAN+U relaxation in a fixed cell, 11 runs (spin-polarised): from 64 s (18 atoms, 168 k-points, 7 steps) to 7.9 min (72 atoms, 15 k-points, cell with vacuum, 12 steps) on 16 vCPUs (AMD EPYC), summing to 43 min.", "r²SCAN+U single point, 16 runs (spin-polarised): from 23 s (18 atoms, 180 k-points) to 11 min (54 atoms, 110 k-points, cell with vacuum) on 16 vCPUs (AMD EPYC), summing to 33 min.", "r²SCAN+U single point with band energies, 3 runs (spin-polarised): from 14 s (18 atoms, 96 k-points, bands at 1 k-point) to 7.8 min (108 atoms, 18 k-points, bands at 22 k-points, cell with vacuum) on 16 vCPUs (AMD EPYC), summing to 11 min.", "r²SCAN+U single point with band energies (18 atoms, 32 k-points, bands at 1 k-point, spin-polarised): 19 s on 4 vCPUs (AMD EPYC).", "HSE06 single point with band energies (18 atoms, 32 k-points, bands at 3 k-points, spin-polarised): 74 s on 16 vCPUs (AMD EPYC).", "PBEsol+U single point, 2 runs (18 atoms, 18 k-points, spin-polarised): 10 to 11 s each on 4 vCPUs (AMD EPYC).", "PBEsol+U search for the lowest filling of the orbitals (18 atoms, 18 k-points, spin-polarised, light settings): 53 s on 4 vCPUs (AMD EPYC).", "HSE06 single point with band energies (18 atoms, 32 k-points, bands at 3 k-points, spin-polarised): 2.7 min on 16 vCPUs (AMD EPYC).", "HSE06 single point (72 atoms, 8 k-points, spin-polarised, cell with vacuum): 2.8 h on 32 vCPUs (AMD EPYC).", "HSE06 single point (36 atoms, 12 k-points, spin-polarised, cell with vacuum): 62 min on 16 vCPUs (AMD EPYC).", "Together these used 137 vCPU-hours.", "These runs were for 5 cuts of its faces together."]}}